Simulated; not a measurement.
{"formula": "La2Ru12As7", "space_group": "P-6", "property": "Mössbauer parameters", "of": {"nucleus": "99Ru"}, "method": {"name": "r²SCAN", "program": "dft", "known_error": "In our tests its isomer shifts missed 11 measured ones by 0.06 mm/s on average, of a range of 1.9."}, "notes": ["The parameters are for atoms at rest. Velocities are for the γ ray of 89.4 keV. The coupling is eQVzz, for the excited level's tabulated quadrupole moment Q of +231 mb (Stone, IAEA, INDC(NDS)-0833, 2021). A site's number counts its element's sites in the structure's order.", "The isomer shift is against Ru metal, from the density at the nucleus by a straight line that is fitted to the measured shifts of 11 sites. Four of those are complex ions, which we calculated in salts of our own choice. We haven't compared this nucleus's calculated couplings with measured ones.", "Where the asymmetry is near 1, the signs and Vzz's axis say little."], "values": {"sites": {"Ru1": {"isomer_shift_mm_per_s": -0.55, "quadrupole_coupling_mm_per_s": -0.29, "Vzz_1e21_V_per_m2": -3.79, "asymmetry": 0.07, "Vzz_axis": "at right angles to c (towards a neighbouring Ru)"}, "Ru2": {"isomer_shift_mm_per_s": -0.43, "quadrupole_coupling_mm_per_s": -0.17, "Vzz_1e21_V_per_m2": -2.17, "asymmetry": 0.56, "Vzz_axis": "at right angles to c"}, "Ru3": {"isomer_shift_mm_per_s": -0.55, "quadrupole_coupling_mm_per_s": 0.24, "Vzz_1e21_V_per_m2": 3.07, "asymmetry": 0.32, "Vzz_axis": "at right angles to c"}, "Ru4": {"isomer_shift_mm_per_s": -0.76, "quadrupole_coupling_mm_per_s": 0.58, "Vzz_1e21_V_per_m2": 7.51, "asymmetry": 0.91, "Vzz_axis": "at right angles to c"}}, "mean_isomer_shift_mm_per_s": -0.57}, "structure": {"cell": {"a": 9.76, "c": 4.044}, "sites": [["La", "1a", 0, 0, 0], ["La", "1d", "1/3", "2/3", 0.5], ["Ru", "3j", 0.0903, 0.3939, 0], ["Ru", "3j", 0.3944, 0.2174, 0], ["Ru", "3k", 0.0525, 0.7698, 0.5], ["Ru", "3k", 0.552, 0.1258, 0.5], ["As", "1e", "2/3", "1/3", 0], ["As", "3j", 0.0818, 0.6374, 0], ["As", "3k", 0.2702, 0.0458, 0.5]], "relaxed_in": "r²SCAN", "starting_structure": "a calculated one from the Alexandria database"}, "ground_state": {"method": "r²SCAN", "program": "dft", "energy_above_hull_meV_per_atom": 47, "magnetic_order": "none"}, "notes_on_the_results": {"notes": ["By Löwdin's projections, Ru1's d orbitals hold 7.46 electrons, and dxy + dx²−y² − (dxz + dyz)/2 − dz² is +0.01, with z along the axis of Vzz; Ru3's d orbitals hold 7.48 electrons, and dxy + dx²−y² − (dxz + dyz)/2 − dz² is −0.06, with z along the axis of Vzz; Ru4's d orbitals hold 7.40 electrons, and dxy + dx²−y² − (dxz + dyz)/2 − dz² is +0.07, with z along the axis of Vzz. These counts move charge from anions to cations, so they compare only between sites with like neighbours, and to about 0.03 electron. A positive imbalance makes Vzz more positive, but uneven p orbitals, which aren't counted, often outweigh it."]}, "run_times": {"this_property": ["r²SCAN single point with electric field gradients, 2 runs (21 atoms): 30 s (300 k-points) and 82 s (784 k-points) on 16 vCPUs (Intel Xeon).", "r²SCAN single point (21 atoms, 300 k-points): 40 s on 16 vCPUs (Intel Xeon).", "Together these used 41 vCPU-minutes."]}}